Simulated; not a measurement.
{"formula": "Sr4Al6O12S", "space_group": "I-43m", "property": "electric field gradients and quadrupole couplings", "method": {"name": "r²SCAN", "program": "dft", "known_error": "In our tests on 74 crystals, 83 quadrupole couplings of various elements lay typically 10% from the measured ones, and within 25% four times in five, though small ones can be far off."}, "notes": ["The gradients are for atoms at rest. Vzz is the tensor's principal value of largest size. A coupling is the size of eQVzz/h, for the isotope's tabulated quadrupole moment Q (Stone, IAEA, INDC(NDS)-0833, 2021).", "The remaining notes are on the crystal's structure and ground state.", "The gap in r²SCAN is typically 20 to 30% too narrow, by our tests."], "values": {"sites": {"Sr": {"Vzz_1e21_V_per_m2": 0.34, "asymmetry": 0.0, "isotope": "87Sr", "quadrupole_coupling_size_MHz": 2.47, "highest_NQR_line_MHz": 0.412}, "Al": {"Vzz_1e21_V_per_m2": 1.08, "asymmetry": 0.0, "Vzz_axis": "along ⟨100⟩", "isotope": "27Al", "quadrupole_coupling_size_MHz": 3.83, "highest_NQR_line_MHz": 1.15}, "O": {"Vzz_1e21_V_per_m2": 2.29, "asymmetry": 0.58, "isotope": "17O", "quadrupole_coupling_size_MHz": 1.42, "highest_NQR_line_MHz": 0.402}, "S": {"Vzz_1e21_V_per_m2": 0.0}}}, "structure": {"cell": {"a": 9.273}, "sites": [["Sr", "8c", 0.1848, 0.1848, 0.1848], ["Al", "12d", 0.25, 0.5, 0], ["O", "24g", 0.1522, 0.1522, 0.4474], ["S", "2a", 0, 0, 0]], "relaxed_in": "r²SCAN", "starting_structure": "a calculated one from the Materials Project"}, "ground_state": {"method": "r²SCAN", "program": "dft", "energy_above_hull_meV_per_atom": 9, "magnetic_order": "none"}, "notes_on_the_results": {"notes": ["By Löwdin's projections, Al's p orbital along the axis of Vzz holds 0.38 electrons, and the two across it 0.42 each on average. These counts move charge from anions to cations, so they compare only between sites with like neighbours, and to about 0.03 electron. So small an imbalance says little about the gradient."]}, "run_times": {"this_property": ["r²SCAN single point with electric field gradients (23 atoms, 5×5×5 k-mesh): 9 s on 4 vCPUs (AMD EPYC).", "r²SCAN single point (23 atoms, 5×5×5 k-mesh): 12 s on 4 vCPUs (AMD EPYC).", "Together these used 84 vCPU-seconds."]}}